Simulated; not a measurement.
{"material": "amorphous BeO on SiGe", "family": "amorphous insulators on silicon, germanium and other cubic channels", "design": {"channel": "SiGe", "host": "Be", "guest": null, "share": 0.4, "nitrogen": 0}, "what": "one periodic stack of amorphous BeO and SiGe(001), with two interfaces", "formula": "Be88Ge44O104Si44", "method": "A stack is periodic, with two abrupt interfaces on SiGe(001), and has no native oxide, interlayer, hydrogen or fixed charge. The insulator has just enough extra anions to take the electrons of the faces' cut bonds. The channel is an unstrained, ordered cell of eight atoms, and not a random alloy. The insulator was melted and quenched between the faces by the learned potential PET-MAD, with every mass set to 25 u, under restraints that keep the channel whole, its back bonds free of anions, the anions apart and the film unpolarised. Then r²SCAN relaxed it for up to about eight steps at one k-point, with the channel's inner planes held, and lined up the two sides by the potentials at their atoms. The insulator's edges are medians over 6 cells of the glass alone, which PET-MAD quenched and r²SCAN relaxed. They are from PBE0 with 1/ε∞ of exact exchange, in one snapshot of PET-MAD's zero-point and 300 K vibrations. The channel's edges are HSE06's at r²SCAN's lattice, with the valence edge raised as spin–orbit coupling raises r²SCAN's. The code is our DFT code, but for the channel's lattice and spin–orbit shift and the glass's ε∞, which are VASP's.", "check_against_measurements": {"summary": "This method failed its check, against internal photoemission from one group on 12 channels and photoemission from seven groups on silicon. Between channels, a change in the insulator's conduction edge over the channel's valence edge was 0.68 eV off (root mean square), where 0.5 was allowed and predicting no change gives 0.70. A change of insulator was 0.69 eV off for electrons, against 0.64, and 0.87 for holes, against 0.92. Without silica, both were about twice as far off as predicting no change. Against internal photoemission, the conduction edges of insulators other than silica lay 0.5 eV too low on silicon, on average, and 0.5 eV too high on germanium. Barriers for holes were 0.7 eV too high on average, and Al₂O₃'s and HfO₂'s on silicon 0.9 to 2.3 eV too high. Nine of the alloy channels weren't compared, SiGe among them. The channel's gap, which the barrier for electrons subtracts, is unchecked, as are the density, the permittivity and the bonds.", "properties": {}}, "caveats": ["The potential feels no long-range field, and it sets where the ions near the interface end up, and so the interface's dipole. Melting eight pairs again in r²SCAN moved their mean barriers by up to 0.7 eV, and the standard errors leave that out.", "A stack has a gap if r²SCAN gives it over 0.3 eV at its one k-point. The others are averaged in, and the mean is unsound if they are the majority.", "By our own rule, a cell is partly crystallised if its cations' strongest Bragg peak is over half a perfect crystal's. Glassy ones have 0.15 to 0.4 of it, and some lie between.", "The hybrid's gaps of these glasses can miss those of real films by about 2 eV either way. Silica's is 9.9 eV against a measured 8.9 (Afanas'ev and Stesmans, 2000)."], "this_stack": {"electron_barrier_ev": 3.13, "hole_barrier_ev": 4.325, "r2scan_gap_at_one_k_point_ev": 0.56}, "mean_of_all_stacks": {"electron_barrier_ev": 3.646, "hole_barrier_ev": 3.808, "percent_with_a_gap": 80.0}, "partly_crystallised": false, "strongest_bragg_peak_of_the_cations": 0.119, "mean_atom_of_the_channel_faces": {"bonds_to_insulator_anions": 2.125, "bonds_to_insulator_cations": 0.0, "bonds_along_the_face": 0.0, "share_with_under_four_bonds": 0.062}, "largest_force_left_ev_angstrom": 0.153, "quench_ps": 15.3, "structure_from_learned_potential": {"lattice_angstrom": [[11.106, 0.0, 0.0], [0.0, 11.106, 0.0], [0.0, 0.0, 30.815]], "sites_fractional": [["Si", 0.0254, 0.0298, 0.4543], ["Ge", 0.2499, 0.2264, 0.4506], ["Si", 0.0507, 0.5179, 0.4602], ["Ge", 0.2663, 0.756, 0.4505], ["Si", 0.4842, 0.9836, 0.4411], ["Ge", 0.7506, 0.2768, 0.4554], ["Si", 0.5086, 0.5359, 0.4497], ["Ge", 0.7274, 0.7337, 0.4508], ["Si", 0.1288, 0.3749, 0.41], ["Ge", 0.375, 0.1195, 0.3987], ["Si", 0.1198, 0.8789, 0.4097], ["Ge", 0.3844, 0.6362, 0.4001], ["Si", 0.6107, 0.3819, 0.4089], ["Ge", 0.8784, 0.1346, 0.4106], ["Si", 0.6281, 0.8756, 0.4023], ["Ge", 0.8934, 0.6194, 0.414], ["Si", 0.0046, 0.2528, 0.3631], ["Ge", 0.2401, 0.9946, 0.3592], ["Si", 0.0024, 0.7501, 0.3639], ["Ge", 0.2494, 0.5008, 0.3619], ["Si", 0.5035, 0.2528, 0.3606], ["Ge", 0.7548, 0.0078, 0.3621], ["Si", 0.5085, 0.7557, 0.3572], ["Ge", 0.751, 0.5014, 0.3647], ["Si", 0.1223, 0.125, 0.3154], ["Ge", 0.3778, 0.375, 0.3154], ["Si", 0.1223, 0.625, 0.3154], ["Ge", 0.3778, 0.875, 0.3154], ["Si", 0.6223, 0.125, 0.3154], ["Ge", 0.8778, 0.375, 0.3154], ["Si", 0.6223, 0.625, 0.3154], ["Ge", 0.8778, 0.875, 0.3154], ["Si", 0.0027, 0.0, 0.2703], ["Ge", 0.2472, 0.25, 0.2703], ["Si", 0.0027, 0.5, 0.2703], ["Ge", 0.2472, 0.75, 0.2703], ["Si", 0.5027, 0.0, 0.2703], ["Ge", 0.7472, 0.25, 0.2703], ["Si", 0.5027, 0.5, 0.2703], ["Ge", 0.7472, 0.75, 0.2703], ["Si", 0.1223, 0.375, 0.2253], ["Ge", 0.3778, 0.125, 0.2253], ["Si", 0.1223, 0.875, 0.2253], ["Ge", 0.3778, 0.625, 0.2253], ["Si", 0.6223, 0.375, 0.2253], ["Ge", 0.8778, 0.125, 0.2253], ["Si", 0.6223, 0.875, 0.2253], ["Ge", 0.8778, 0.625, 0.2253], ["Si", 0.0027, 0.25, 0.1802], ["Ge", 0.2472, 0.0, 0.1802], ["Si", 0.0027, 0.75, 0.1802], ["Ge", 0.2472, 0.5, 0.1802], ["Si", 0.5027, 0.25, 0.1802], ["Ge", 0.7472, 0.0, 0.1802], ["Si", 0.5027, 0.75, 0.1802], ["Ge", 0.7472, 0.5, 0.1802], ["Si", 0.1223, 0.125, 0.1352], ["Ge", 0.3778, 0.375, 0.1352], ["Si", 0.1223, 0.625, 0.1352], ["Ge", 0.3778, 0.875, 0.1352], ["Si", 0.6223, 0.125, 0.1352], ["Ge", 0.8778, 0.375, 0.1352], ["Si", 0.6223, 0.625, 0.1352], ["Ge", 0.8778, 0.875, 0.1352], ["Si", 0.002, 0.9994, 0.0908], ["Ge", 0.2539, 0.2435, 0.0917], ["Si", 0.0012, 0.5034, 0.0885], ["Ge", 0.243, 0.7523, 0.0883], ["Si", 0.5047, 0.9992, 0.0897], ["Ge", 0.7447, 0.2514, 0.0884], ["Si", 0.5085, 0.4984, 0.0908], ["Ge", 0.7565, 0.7424, 0.0912], ["Si", 0.1293, 0.3721, 0.0504], ["Ge", 0.3834, 0.1242, 0.0433], ["Si", 0.1091, 0.872, 0.0426], ["Ge", 0.3933, 0.6364, 0.0487], ["Si", 0.6093, 0.3658, 0.0424], ["Ge", 0.8994, 0.1431, 0.0472], ["Si", 0.639, 0.8766, 0.0498], ["Ge", 0.8816, 0.6293, 0.0393], ["Si", 0.0639, 0.2616, 0.9905], ["Ge", 0.2233, 0.0153, 0.0006], ["Si", 0.9709, 0.7795, 0.9905], ["Ge", 0.2771, 0.4876, 0.011], ["Si", 0.4714, 0.2549, 0.9876], ["Ge", 0.7763, 0.9994, 0.0072], ["Si", 0.5382, 0.7419, 0.0057], ["Ge", 0.7352, 0.5054, 0.9979], ["Be", 0.1614, 0.441, 0.93], ["O", 0.8941, 0.0252, 0.8978], ["O", 0.2103, 0.5436, 0.9621], ["O", 0.2008, 0.1844, 0.7853], ["O", 0.6844, 0.782, 0.5851], ["Be", 0.108, 0.6217, 0.6312], ["Be", 0.7129, 0.4245, 0.5871], ["O", 0.0699, 0.5306, 0.594], ["O", 0.3149, 0.8922, 0.6612], ["O", 0.5204, 0.1452, 0.5519], ["Be", 0.7947, 0.9545, 0.9254], ["O", 0.695, 0.101, 0.6578], ["O", 0.5358, 0.2684, 0.6739], ["O", 0.1837, 0.5616, 0.8019], ["O", 0.302, 0.7309, 0.5071], ["Be", 0.2222, 0.797, 0.6671], ["O", 0.5286, 0.0729, 0.4795], ["O", 0.0936, 0.1178, 0.9945], ["Be", 0.0076, 0.9667, 0.5482], ["O", 0.8693, 0.6576, 0.5964], ["O", 0.1546, 0.6456, 0.886], ["Be", 0.3846, 0.8115, 0.8526], ["O", 0.0153, 0.6473, 0.7495], ["Be", 0.4098, 0.1366, 0.9044], ["Be", 0.3982, 0.9886, 0.6394], ["O", 0.2861, 0.3921, 0.9], ["Be", 0.4081, 0.8081, 0.9288], ["O", 0.1165, 0.3019, 0.8484], ["Be", 0.1141, 0.4576, 0.7759], ["Be", 0.2878, 0.0926, 0.7646], ["O", 0.3828, 0.5268, 0.6077], ["O", 0.7789, 0.2872, 0.6977], ["O", 0.5964, 0.2428, 0.9619], ["Be", 0.5541, 0.9937, 0.7135], ["Be", 0.5516, 0.6122, 0.9333], ["O", 0.3596, 0.6799, 0.8387], ["O", 0.5878, 0.5767, 0.8097], ["Be", 0.6295, 0.9823, 0.6472], ["O", 0.2304, 0.0059, 0.7319], ["Be", 0.1235, 0.4449, 0.5527], ["Be", 0.6448, 0.2304, 0.6448], ["Be", 0.6888, 0.6708, 0.7904], ["O", 0.769, 0.36, 0.7818], ["O", 0.0271, 0.4625, 0.9111], ["Be", 0.3322, 0.0482, 0.8382], ["Be", 0.8451, 0.708, 0.8375], ["Be", 0.9992, 0.8671, 0.7984], ["Be", 0.7331, 0.3834, 0.7328], ["Be", 0.2606, 0.2974, 0.8568], ["Be", 0.1113, 0.675, 0.7834], ["O", 0.0178, 0.483, 0.5114], ["Be", 0.6412, 0.8012, 0.5365], ["O", 0.7428, 0.451, 0.8601], ["Be", 0.2501, 0.0437, 0.5696], ["Be", 0.7658, 0.146, 0.6988], ["O", 0.9063, 0.8831, 0.5643], ["Be", 0.3676, 0.3886, 0.5213], ["Be", 0.5086, 0.3931, 0.6924], ["Be", 0.3084, 0.4798, 0.7814], ["Be", 0.292, 0.2848, 0.7719], ["Be", 0.8265, 0.7805, 0.5803], ["Be", 0.8669, 0.3836, 0.6802], ["O", 0.6153, 0.6246, 0.4684], ["O", 0.4791, 0.3778, 0.5538], ["Be", 0.7543, 0.9039, 0.8397], ["O", 0.0322, 0.7211, 0.9479], ["O", 0.6141, 0.6262, 0.9807], ["O", 0.0905, 0.8833, 0.8874], ["Be", 0.2807, 0.5766, 0.5041], ["O", 0.6662, 0.2955, 0.5995], ["Be", 0.9332, 0.0786, 0.7638], ["Be", 0.712, 0.5746, 0.7054], ["O", 0.1589, 0.3106, 0.9538], ["O", 0.6413, 0.6244, 0.8947], ["O", 0.3934, 0.2195, 0.7443], ["O", 0.9074, 0.1935, 0.5651], ["O", 0.6445, 0.6772, 0.7392], ["Be", 0.9124, 0.3933, 0.9372], ["O", 0.496, 0.7213, 0.6226], ["O", 0.8499, 0.4334, 0.5658], ["Be", 0.9253, 0.3183, 0.5902], ["O", 0.1179, 0.7936, 0.8081], ["Be", 0.2962, 0.3052, 0.943], ["Be", 0.405, 0.4667, 0.8977], ["Be", 0.8282, 0.9251, 0.5217], ["O", 0.4082, 0.4997, 0.4853], ["Be", 0.3188, 0.4546, 0.6415], ["O", 0.3424, 0.3619, 0.814], ["O", 0.5872, 0.0774, 0.7498], ["O", 0.4187, 0.5852, 0.9246], ["O", 0.1867, 0.4168, 0.6558], ["Be", 0.3214, 0.9768, 0.6989], ["Be", 0.371, 0.658, 0.6228], ["Be", 0.0894, 0.2188, 0.8088], ["O", 0.2772, 0.7757, 0.934], ["O", 0.9342, 0.3092, 0.9757], ["O", 0.0101, 0.9611, 0.7635], ["Be", 0.7761, 0.4725, 0.8109], ["O", 0.5093, 0.827, 0.5405], ["O", 0.8211, 0.6018, 0.7961], ["Be", 0.9336, 0.5462, 0.5824], ["Be", 0.7083, 0.058, 0.7712], ["O", 0.7043, 0.8853, 0.8936], ["O", 0.8329, 0.4978, 0.7136], ["Be", 0.9145, 0.547, 0.7564], ["Be", 0.4567, 0.1847, 0.7014], ["O", 0.6095, 0.4635, 0.7196], ["O", 0.4108, 0.5627, 0.7655], ["O", 0.7023, 0.7686, 0.8283], ["Be", 0.9028, 0.3154, 0.7806], ["O", 0.8462, 0.3935, 0.4723], ["Be", 0.2521, 0.4119, 0.7], ["O", 0.3334, 0.0771, 0.6077], ["Be", 0.4492, 0.615, 0.8089], ["O", 0.7103, 0.029, 0.821], ["Be", 0.4864, 0.1408, 0.7797], ["Be", 0.7969, 0.1521, 0.5405], ["Be", 0.9655, 0.9227, 0.8762], ["Be", 0.639, 0.1372, 0.8439], ["Be", 0.0779, 0.3985, 0.6247], ["O", 0.1266, 0.8128, 0.7044], ["O", 0.3942, 0.8832, 0.462], ["Be", 0.7669, 0.3231, 0.8776], ["O", 0.1089, 0.0546, 0.5645], ["O", 0.9832, 0.4281, 0.7761], ["Be", 0.227, 0.6311, 0.8439], ["O", 0.7957, 0.4814, 0.9429], ["Be", 0.6291, 0.6643, 0.6148], ["O", 0.3817, 0.4382, 0.6864], ["O", 0.5314, 0.0662, 0.9016], ["O", 0.9617, 0.9763, 0.498], ["O", 0.4943, 0.8221, 0.9658], ["Be", 0.6571, 0.7634, 0.6968], ["Be", 0.0227, 0.3517, 0.8779], ["O", 0.7275, 0.6697, 0.6649], ["O", 0.9008, 0.2905, 0.8901], ["Be", 0.8911, 0.4247, 0.5163], ["O", 0.1299, 0.1254, 0.4685], ["O", 0.3407, 0.2455, 0.4986], ["Be", 0.4721, 0.3265, 0.8332], ["O", 0.2476, 0.4642, 0.533], ["O", 0.6252, 0.8941, 0.689], ["O", 0.7057, 0.2279, 0.5087], ["Be", 0.5469, 0.5588, 0.752], ["Be", 0.6082, 0.5142, 0.8572], ["Be", 0.4469, 0.0473, 0.578], ["Be", 0.1712, 0.8661, 0.8477], ["O", 0.8865, 0.6411, 0.8802], ["O", 0.7198, 0.0434, 0.9551], ["O", 0.0809, 0.3172, 0.5785], ["O", 0.628, 0.5307, 0.5958], ["O", 0.9606, 0.1927, 0.7916], ["Be", 0.5345, 0.8291, 0.5924], ["O", 0.9971, 0.6536, 0.663], ["O", 0.5471, 0.2173, 0.8195], ["Be", 0.866, 0.6584, 0.6462], ["Be", 0.4184, 0.124, 0.5133], ["O", 0.5248, 0.9629, 0.6127], ["Be", 0.6354, 0.142, 0.9298], ["O", 0.3915, 0.0455, 0.7947], ["Be", 0.637, 0.761, 0.8751], ["O", 0.7136, 0.1943, 0.8847], ["O", 0.35, 0.0022, 0.5346], ["O", 0.4411, 0.0478, 0.6886], ["O", 0.2201, 0.403, 0.7486], ["O", 0.9414, 0.3674, 0.6397], ["O", 0.7382, 0.028, 0.5324], ["Be", 0.1412, 0.7763, 0.9164], ["O", 0.8655, 0.8799, 0.975], ["O", 0.1707, 0.6019, 0.4649], ["Be", 0.2836, 0.6349, 0.9324], ["Be", 0.1202, 0.9268, 0.7335], ["Be", 0.6254, 0.1017, 0.5165], ["Be", 0.8524, 0.1539, 0.8913], ["O", 0.9002, 0.8583, 0.8348], ["O", 0.494, 0.8246, 0.8841], ["Be", 0.497, 0.4851, 0.5846], ["Be", 0.391, 0.8574, 0.5155], ["O", 0.3791, 0.378, 0.9832], ["O", 0.2973, 0.9154, 0.8514], ["O", 0.3223, 0.1641, 0.8676], ["Be", 0.5722, 0.9377, 0.8972], ["O", 0.3782, 0.1928, 0.9483], ["O", 0.5067, 0.4233, 0.8687], ["Be", 0.0479, 0.1812, 0.567], ["Be", 0.0407, 0.7065, 0.7056], ["O", 0.8135, 0.0772, 0.7392], ["Be", 0.779, 0.5613, 0.8979], ["Be", 0.0156, 0.6108, 0.9013], ["O", 0.7481, 0.8076, 0.5025], ["Be", 0.5581, 0.2735, 0.5666], ["O", 0.2331, 0.6826, 0.6389]]}, "structure_after_r2scan": {"lattice_angstrom": [[11.106, 0.0, 0.0], [0.0, 11.106, 0.0], [0.0, 0.0, 30.815]], "sites_fractional": [["Si", 0.02, 0.0248, 0.4525], ["Ge", 0.2434, 0.22, 0.4487], ["Si", 0.0458, 0.5141, 0.4573], ["Ge", 0.2598, 0.7523, 0.4481], ["Si", 0.479, 0.9779, 0.4387], ["Ge", 0.7441, 0.2719, 0.4528], ["Si", 0.5038, 0.5308, 0.4477], ["Ge", 0.7227, 0.7265, 0.4488], ["Si", 0.1264, 0.3701, 0.4092], ["Ge", 0.3715, 0.1167, 0.3974], ["Si", 0.1152, 0.8751, 0.4088], ["Ge", 0.3801, 0.6342, 0.399], ["Si", 0.6052, 0.3764, 0.4077], ["Ge", 0.8747, 0.1319, 0.4097], ["Si", 0.6262, 0.8706, 0.4018], ["Ge", 0.889, 0.6161, 0.4132], ["Si", 0.0021, 0.2504, 0.3622], ["Ge", 0.2365, 0.9905, 0.3584], ["Si", 0.9986, 0.7473, 0.3628], ["Ge", 0.2464, 0.4974, 0.3609], ["Si", 0.4999, 0.2498, 0.3593], ["Ge", 0.7522, 0.0042, 0.3613], ["Si", 0.5055, 0.7535, 0.3564], ["Ge", 0.7473, 0.4976, 0.3642], ["Si", 0.1223, 0.125, 0.3154], ["Ge", 0.3778, 0.375, 0.3154], ["Si", 0.1223, 0.625, 0.3154], ["Ge", 0.3778, 0.875, 0.3154], ["Si", 0.6223, 0.125, 0.3154], ["Ge", 0.8778, 0.375, 0.3154], ["Si", 0.6223, 0.625, 0.3154], ["Ge", 0.8778, 0.875, 0.3154], ["Si", 0.0027, 0.0, 0.2703], ["Ge", 0.2472, 0.25, 0.2703], ["Si", 0.0027, 0.5, 0.2703], ["Ge", 0.2472, 0.75, 0.2703], ["Si", 0.5027, 0.0, 0.2703], ["Ge", 0.7472, 0.25, 0.2703], ["Si", 0.5027, 0.5, 0.2703], ["Ge", 0.7472, 0.75, 0.2703], ["Si", 0.1223, 0.375, 0.2253], ["Ge", 0.3778, 0.125, 0.2253], ["Si", 0.1223, 0.875, 0.2253], ["Ge", 0.3778, 0.625, 0.2253], ["Si", 0.6223, 0.375, 0.2253], ["Ge", 0.8778, 0.125, 0.2253], ["Si", 0.6223, 0.875, 0.2253], ["Ge", 0.8778, 0.625, 0.2253], ["Si", 0.0027, 0.25, 0.1802], ["Ge", 0.2472, 0.0, 0.1802], ["Si", 0.0027, 0.75, 0.1802], ["Ge", 0.2472, 0.5, 0.1802], ["Si", 0.5027, 0.25, 0.1802], ["Ge", 0.7472, 0.0, 0.1802], ["Si", 0.5027, 0.75, 0.1802], ["Ge", 0.7472, 0.5, 0.1802], ["Si", 0.1223, 0.125, 0.1352], ["Ge", 0.3778, 0.375, 0.1352], ["Si", 0.1223, 0.625, 0.1352], ["Ge", 0.3778, 0.875, 0.1352], ["Si", 0.6223, 0.125, 0.1352], ["Ge", 0.8778, 0.375, 0.1352], ["Si", 0.6223, 0.625, 0.1352], ["Ge", 0.8778, 0.875, 0.1352], ["Si", 0.9978, 0.0029, 0.0905], ["Ge", 0.2528, 0.2447, 0.0917], ["Si", 0.0007, 0.5034, 0.0886], ["Ge", 0.2434, 0.7506, 0.0887], ["Si", 0.5041, 0.9984, 0.0902], ["Ge", 0.7424, 0.252, 0.0883], ["Si", 0.5069, 0.4999, 0.0898], ["Ge", 0.7547, 0.744, 0.0906], ["Si", 0.1257, 0.3702, 0.0497], ["Ge", 0.3871, 0.1265, 0.0435], ["Si", 0.1022, 0.8657, 0.0438], ["Ge", 0.389, 0.6349, 0.0462], ["Si", 0.6048, 0.3638, 0.0408], ["Ge", 0.8957, 0.146, 0.0453], ["Si", 0.6349, 0.8762, 0.0482], ["Ge", 0.8799, 0.6286, 0.0383], ["Si", 0.0518, 0.258, 0.992], ["Ge", 0.2126, 0.0224, 0.0115], ["Si", 0.9664, 0.7805, 0.9901], ["Ge", 0.2722, 0.4827, 0.0103], ["Si", 0.4665, 0.2535, 0.9865], ["Ge", 0.7725, 0.9991, 0.0064], ["Si", 0.5344, 0.7411, 0.004], ["Ge", 0.7316, 0.505, 0.9977], ["Be", 0.1534, 0.4334, 0.9291], ["O", 0.8862, 0.0163, 0.895], ["O", 0.204, 0.5375, 0.9604], ["O", 0.1918, 0.1722, 0.7829], ["O", 0.6748, 0.7766, 0.5827], ["Be", 0.096, 0.6173, 0.6272], ["Be", 0.7031, 0.4184, 0.5838], ["O", 0.0593, 0.5245, 0.5908], ["O", 0.3054, 0.8856, 0.6583], ["O", 0.5134, 0.1383, 0.5498], ["Be", 0.7889, 0.9484, 0.9246], ["O", 0.6844, 0.0936, 0.6549], ["O", 0.5256, 0.261, 0.6711], ["O", 0.1746, 0.5538, 0.7984], ["O", 0.2958, 0.7268, 0.5049], ["Be", 0.2107, 0.7917, 0.6631], ["O", 0.5219, 0.0675, 0.4774], ["O", 0.0944, 0.1135, 0.9911], ["Be", 0.9999, 0.9597, 0.5462], ["O", 0.8576, 0.6498, 0.5932], ["O", 0.1343, 0.6429, 0.8793], ["Be", 0.377, 0.7998, 0.8508], ["O", 0.0061, 0.6399, 0.7459], ["Be", 0.4012, 0.1271, 0.9051], ["Be", 0.3874, 0.9838, 0.6368], ["O", 0.278, 0.3825, 0.8991], ["Be", 0.4019, 0.8023, 0.9259], ["O", 0.1092, 0.2887, 0.8469], ["Be", 0.1047, 0.4493, 0.7728], ["Be", 0.2771, 0.0765, 0.7647], ["O", 0.371, 0.5192, 0.6051], ["O", 0.7689, 0.28, 0.6947], ["O", 0.5853, 0.2418, 0.957], ["Be", 0.5452, 0.9876, 0.7105], ["Be", 0.5492, 0.6065, 0.9326], ["O", 0.3509, 0.6681, 0.8369], ["O", 0.5795, 0.5679, 0.8077], ["Be", 0.6194, 0.9745, 0.6441], ["O", 0.2247, 0.9911, 0.731], ["Be", 0.1146, 0.4388, 0.5491], ["Be", 0.6347, 0.2234, 0.642], ["Be", 0.6783, 0.6632, 0.7881], ["O", 0.7599, 0.3536, 0.7789], ["O", 0.0198, 0.4547, 0.9076], ["Be", 0.3294, 0.0381, 0.8375], ["Be", 0.8354, 0.7013, 0.8341], ["Be", 0.9906, 0.8613, 0.7952], ["Be", 0.7238, 0.3761, 0.7299], ["Be", 0.2527, 0.2864, 0.8563], ["Be", 0.1022, 0.6681, 0.7799], ["O", 0.0096, 0.4775, 0.5083], ["Be", 0.6345, 0.7981, 0.5336], ["O", 0.7339, 0.4428, 0.858], ["Be", 0.2414, 0.0391, 0.5669], ["Be", 0.7553, 0.139, 0.696], ["O", 0.8991, 0.876, 0.5625], ["Be", 0.3594, 0.3819, 0.5186], ["Be", 0.4979, 0.3852, 0.69], ["Be", 0.2989, 0.4695, 0.7788], ["Be", 0.2834, 0.2734, 0.7698], ["Be", 0.8171, 0.7741, 0.5775], ["Be", 0.8568, 0.3762, 0.677], ["O", 0.6114, 0.6178, 0.4669], ["O", 0.4698, 0.3705, 0.5518], ["Be", 0.7464, 0.8982, 0.8374], ["O", 0.03, 0.7265, 0.948], ["O", 0.6115, 0.6257, 0.9793], ["O", 0.0839, 0.8759, 0.8835], ["Be", 0.2748, 0.5703, 0.501], ["O", 0.6573, 0.2899, 0.5972], ["Be", 0.9239, 0.0719, 0.7607], ["Be", 0.7021, 0.5677, 0.7027], ["O", 0.1474, 0.3053, 0.9534], ["O", 0.6335, 0.6178, 0.8924], ["O", 0.3876, 0.2147, 0.7423], ["O", 0.8985, 0.1857, 0.563], ["O", 0.6332, 0.6697, 0.7369], ["Be", 0.9061, 0.3974, 0.9367], ["O", 0.4832, 0.7148, 0.6178], ["O", 0.84, 0.4268, 0.5623], ["Be", 0.9152, 0.3119, 0.5868], ["O", 0.1102, 0.789, 0.8031], ["Be", 0.2847, 0.2954, 0.9435], ["Be", 0.3978, 0.4563, 0.8978], ["Be", 0.8225, 0.9182, 0.5192], ["O", 0.4026, 0.4944, 0.4832], ["Be", 0.3073, 0.4483, 0.6392], ["O", 0.3321, 0.352, 0.8121], ["O", 0.5783, 0.072, 0.7467], ["O", 0.4172, 0.5733, 0.9255], ["O", 0.1756, 0.4097, 0.6534], ["Be", 0.3133, 0.9671, 0.6967], ["Be", 0.3583, 0.6516, 0.6184], ["Be", 0.0809, 0.2078, 0.8069], ["O", 0.2723, 0.7633, 0.9299], ["O", 0.9272, 0.3133, 0.974], ["O", 0.0001, 0.9546, 0.7599], ["Be", 0.765, 0.4653, 0.8087], ["O", 0.5026, 0.8249, 0.5369], ["O", 0.8108, 0.5942, 0.7929], ["Be", 0.9233, 0.5393, 0.5791], ["Be", 0.6989, 0.0518, 0.7684], ["O", 0.6976, 0.8774, 0.8922], ["O", 0.8224, 0.4906, 0.7105], ["Be", 0.9047, 0.5395, 0.7532], ["Be", 0.4487, 0.1773, 0.6996], ["O", 0.5993, 0.4558, 0.7168], ["O", 0.402, 0.5521, 0.7635], ["O", 0.6929, 0.7623, 0.8257], ["Be", 0.8936, 0.3085, 0.7783], ["O", 0.8344, 0.3932, 0.4692], ["Be", 0.2419, 0.4016, 0.6974], ["O", 0.3243, 0.073, 0.6051], ["Be", 0.4402, 0.6028, 0.8072], ["O", 0.7008, 0.022, 0.8181], ["Be", 0.4778, 0.1354, 0.7773], ["Be", 0.7892, 0.1446, 0.5378], ["Be", 0.9586, 0.9151, 0.8734], ["Be", 0.6319, 0.1316, 0.8411], ["Be", 0.0678, 0.3924, 0.6215], ["O", 0.115, 0.8065, 0.7002], ["O", 0.3856, 0.8806, 0.4594], ["Be", 0.7597, 0.3151, 0.8757], ["O", 0.1005, 0.0485, 0.5626], ["O", 0.9739, 0.4208, 0.7729], ["Be", 0.2176, 0.62, 0.8413], ["O", 0.79, 0.4824, 0.9413], ["Be", 0.616, 0.6583, 0.6103], ["O", 0.371, 0.4304, 0.6837], ["O", 0.5223, 0.0563, 0.9017], ["O", 0.9555, 0.9693, 0.496], ["O", 0.4887, 0.8171, 0.9628], ["Be", 0.647, 0.7562, 0.6945], ["Be", 0.0157, 0.3375, 0.877], ["O", 0.7177, 0.6637, 0.6628], ["O", 0.8926, 0.2798, 0.8871], ["Be", 0.8815, 0.422, 0.5128], ["O", 0.1247, 0.1191, 0.4675], ["O", 0.3347, 0.2397, 0.4969], ["Be", 0.4625, 0.3191, 0.8313], ["O", 0.239, 0.4578, 0.5296], ["O", 0.6145, 0.8865, 0.6863], ["O", 0.6999, 0.221, 0.5064], ["Be", 0.5373, 0.5499, 0.7495], ["Be", 0.5992, 0.5063, 0.8557], ["Be", 0.4373, 0.0413, 0.5751], ["Be", 0.1637, 0.8558, 0.8441], ["O", 0.8768, 0.633, 0.8763], ["O", 0.7155, 0.0413, 0.9534], ["O", 0.0715, 0.3112, 0.5753], ["O", 0.6173, 0.5242, 0.5929], ["O", 0.9522, 0.1856, 0.7886], ["Be", 0.5237, 0.8239, 0.5887], ["O", 0.9857, 0.6474, 0.6594], ["O", 0.5393, 0.2112, 0.8171], ["Be", 0.8542, 0.6519, 0.6431], ["Be", 0.4117, 0.1186, 0.5106], ["O", 0.514, 0.9562, 0.6099], ["Be", 0.6274, 0.136, 0.9281], ["O", 0.3855, 0.0384, 0.7932], ["Be", 0.6295, 0.7538, 0.8728], ["O", 0.7045, 0.1862, 0.8821], ["O", 0.3415, 0.9976, 0.5322], ["O", 0.4309, 0.0408, 0.6862], ["O", 0.2104, 0.3921, 0.7461], ["O", 0.931, 0.3613, 0.6364], ["O", 0.7307, 0.0203, 0.5298], ["Be", 0.1317, 0.7654, 0.9133], ["O", 0.8604, 0.8791, 0.9741], ["O", 0.1654, 0.5981, 0.4627], ["Be", 0.2899, 0.6272, 0.9372], ["Be", 0.1109, 0.9168, 0.731], ["Be", 0.6186, 0.0956, 0.5139], ["Be", 0.8435, 0.1451, 0.8892], ["O", 0.8917, 0.8513, 0.8316], ["O", 0.4872, 0.8162, 0.8817], ["Be", 0.486, 0.4778, 0.5823], ["Be", 0.383, 0.8528, 0.5125], ["O", 0.3695, 0.3716, 0.9815], ["O", 0.2908, 0.9042, 0.8482], ["O", 0.3173, 0.154, 0.8668], ["Be", 0.5654, 0.9284, 0.8976], ["O", 0.3677, 0.1831, 0.9489], ["O", 0.4965, 0.4165, 0.8666], ["Be", 0.039, 0.1747, 0.5649], ["Be", 0.03, 0.6996, 0.702], ["O", 0.804, 0.071, 0.7364], ["Be", 0.7701, 0.5555, 0.8959], ["Be", 0.0062, 0.5946, 0.8918], ["O", 0.7437, 0.8, 0.5009], ["Be", 0.5492, 0.2665, 0.5644], ["O", 0.2208, 0.679, 0.6341]]}, "definitions": "The barrier for holes is the channel's valence edge less the insulator's, and that for electrons is the insulator's conduction edge less the channel's. By our own rule, the glass's valence edge passes over one filled level for every 20 anions, which in oxides usually puts it 0.2 to 0.7 eV under the highest, and with nitrogen can put it further. Its conduction edge passes over up to as many empty levels that are spread over fewer than ten atoms.", "run_times": ["r²SCAN and HSE06 on the channel's crystal in our DFT code (8 atoms): 40 s on 16 vCPUs (AMD EPYC).", "melt, quench and vibrations of the glass with PET-MAD, 6 runs (152 atoms): 3,662 to 5,825 s each on 4 vCPUs (AMD EPYC).", "r²SCAN relaxation of the glass in our DFT code, 6 runs (152 atoms): 61 to 230 s each on 16 vCPUs (AMD EPYC, Intel Xeon).", "levels of the glass in our DFT code, once with HSE06 and twice with dielectric-dependent PBE0, 6 runs (152 atoms): 126 to 235 s each on 16 vCPUs (AMD EPYC, Intel Xeon).", "melt and quench of the insulator on the channel with PET-MAD, 10 runs (280 atoms): 759 to 4,358 s each on 16 vCPUs (AMD EPYC, Intel Xeon).", "r²SCAN relaxation of the stack in our DFT code, 10 runs (280 atoms): 106 to 469 s each on 16 vCPUs (AMD EPYC, Intel Xeon)."]}